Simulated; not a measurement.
{"series": "Ti adatoms on Ta(110), under strain", "what_changes": "the biaxial strain", "about": "These values are gathered from the members' own records, and the series may have further members that aren't given here. A pair of members is compared in the methods that have both. The methods disagree on it if two put it in opposite orders, each by more than any stated margin, and it's otherwise too close to tell if one is within that margin. Signs are counted likewise. A percentage is null where the mean size is within the margin. Agreement between methods doesn't show that they're right.", "quantities": [{"quantity": "barrier for hopping, in the easiest direction, in eV", "methods_and_checks": [{"for": ["3% of biaxial compression", "1.5% of biaxial compression", "1.5% of biaxial tension", "3% of biaxial tension"], "about": "Plane-wave PAW in the DFT code. Sites and paths were searched on a learned potential that was corrected to each member's first method, and were converged in every semilocal one, while any hybrid's values are single points. A barrier for hopping is the highest saddle on the lowest route that was found from the adatom's lowest site to a copy of it, less that site's energy. On flat faces, mostly of metals, r²SCAN+rVV10's barriers have a median error of 26% against 87 measurements, which misses our mark of 20%. No strained, capped, alloyed or partly covered metal was among them."}, {"for": ["no strain"], "about": "Plane-wave PAW in the DFT code. Sites and paths were searched on a learned potential that was corrected to each member's first method, and were converged in every semilocal one, while any hybrid's values are single points. A barrier for hopping is the highest saddle on the lowest route that was found from the adatom's lowest site to a copy of it, less that site's energy. On flat faces, mostly of metals, r²SCAN+rVV10's barriers have a median error of 26% against 87 measurements, which misses our mark of 20%."}], "members": [{"member": "3% of biaxial compression", "note": "Its own record lists a doubt.", "r²SCAN+rVV10": 0.111, "PBEsol": 0.236, "RPBE": 0.176}, {"member": "1.5% of biaxial compression", "note": "Its own record lists a doubt.", "r²SCAN+rVV10": 0.137, "PBEsol": 0.253, "RPBE": 0.204}, {"member": "no strain", "note": "Its own record lists a doubt.", "r²SCAN+rVV10": 0.188, "PBEsol": 0.294, "RPBE": 0.246}, {"member": "1.5% of biaxial tension", "note": "Its own record lists a doubt.", "r²SCAN+rVV10": 0.233, "PBEsol": 0.337, "RPBE": 0.287}, {"member": "3% of biaxial tension", "note": "Its own record lists a doubt.", "r²SCAN+rVV10": 0.272, "PBEsol": 0.376, "RPBE": 0.325}], "agreement": {"margin": 0.02, "all methods": {"on_each_member's_sign": {"agree": 5, "disagree": 0}, "on_each_pair's_order": {"agree": 9, "disagree": 0, "too_close_to_tell": 1}}, "PBEsol against r²SCAN+rVV10": {"on_each_member's_sign": {"agree": 5, "disagree": 0}, "on_each_pair's_order": {"agree": 9, "disagree": 0, "too_close_to_tell": 1}, "mean_difference": 0.111, "mean_absolute_difference_as_percent_of_the_mean_size": 59.0, "mean_absolute_difference_in_changes_between_members_as_percent_of_their_mean_size": 12.9}, "RPBE against r²SCAN+rVV10": {"on_each_member's_sign": {"agree": 5, "disagree": 0}, "on_each_pair's_order": {"agree": 10, "disagree": 0}, "mean_difference": 0.0594, "mean_absolute_difference_as_percent_of_the_mean_size": 31.6, "mean_absolute_difference_in_changes_between_members_as_percent_of_their_mean_size": 9.3}}}, {"quantity": "adsorption energy, in eV", "methods_and_checks": ["Plane-wave PAW in the DFT code. Sites and paths were searched on a learned potential that was corrected to each member's first method, and were converged in every semilocal one, while any hybrid's values are single points. An adsorption energy is from the clean slab and the free atom, and is negative where the atom binds. Against 26 measured adsorption energies of metal atoms, nearly all on metals, r²SCAN+rVV10's median error is 26% (0.53 eV; always guessing the measured median gives 15%), and it binds too strongly in 21. That misses our mark of 10%."], "members": [{"member": "3% of biaxial compression", "note": "Its own record lists a doubt.", "r²SCAN+rVV10": -4.653, "PBEsol": -5.313, "RPBE": -4.456}, {"member": "1.5% of biaxial compression", "note": "Its own record lists a doubt.", "r²SCAN+rVV10": -4.667, "PBEsol": -5.348, "RPBE": -4.463}, {"member": "no strain", "note": "Its own record lists a doubt.", "r²SCAN+rVV10": -4.652, "PBEsol": -5.383, "RPBE": -4.456}, {"member": "1.5% of biaxial tension", "note": "Its own record lists a doubt.", "r²SCAN+rVV10": -4.626, "PBEsol": -5.397, "RPBE": -4.444}, {"member": "3% of biaxial tension", "note": "Its own record lists a doubt.", "r²SCAN+rVV10": -4.613, "PBEsol": -5.367, "RPBE": -4.433}], "agreement": {"margin": 0.02, "all methods": {"on_each_member's_sign": {"agree": 5, "disagree": 0}, "on_each_pair's_order": {"agree": 0, "disagree": 3, "too_close_to_tell": 7}}, "PBEsol against r²SCAN+rVV10": {"on_each_member's_sign": {"agree": 5, "disagree": 0}, "on_each_pair's_order": {"agree": 0, "disagree": 3, "too_close_to_tell": 7}, "mean_difference": -0.719, "mean_absolute_difference_as_percent_of_the_mean_size": 15.5, "mean_absolute_difference_in_changes_between_members_as_percent_of_their_mean_size": 218.5}, "RPBE against r²SCAN+rVV10": {"on_each_member's_sign": {"agree": 5, "disagree": 0}, "on_each_pair's_order": {"agree": 3, "disagree": 0, "too_close_to_tell": 7}, "mean_difference": 0.192, "mean_absolute_difference_as_percent_of_the_mean_size": 4.1, "mean_absolute_difference_in_changes_between_members_as_percent_of_their_mean_size": 46.7}}}]}